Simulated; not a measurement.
{"formula": "Ga2Se3", "space_group": "Imm2", "property": "large polarons", "method": {"name": "r²SCAN+rVV10, by Fröhlich's model and Feynman's solution of it, from the band masses, the Born charges and the vibrations at Γ, with the response to a field in r²SCAN", "program": "dft", "known_error": "In our tests on six simple semiconductors and halides, the electrons' coupling lay within 20% of the value that follows from measurements in five (listed by Devreese, arXiv:cond-mat/0004497) and was half of it in CuCl (whose measured phonon we took from memory), and holes, edges of d or f bands and compounds of Pb, Bi or Po weren't tested."}, "notes": ["Spin–orbit coupling is left out. Where an edge is made of the levels of Se, other than s levels, it can change that carrier's mass severalfold, and the other values change with the mass.", "Masses are in electron masses, at the polar phonons' energy from each band edge, and α is the Fröhlich coupling. The model leaves out short-range forces, which can trap a carrier whatever its α.", "Here k is in the reciprocal vectors of the cell that is given."], "caution": "Some of these results are doubtful; see the notes after them.", "structure": {"cell": {"a": 3.834, "b": 11.57, "c": 5.556}, "sites": [["Ga", "4d", 0, 0.1599, 0], ["Se", "2a", 0, 0, 0.2563], ["Se", "4d", 0, 0.3412, 0.2237]], "relaxed_in": "r²SCAN+rVV10", "starting_structure": "a calculated one from the Materials Project"}, "values": {"electron_frohlich_coupling": 0.428, "electron_polaron_binding_meV": 11, "electron_polaron_mass_m_e": 0.17, "hole_frohlich_coupling": 1.05, "hole_polaron_binding_meV": 29, "hole_polaron_mass_m_e": 1.1, "mean_longitudinal_polar_phonon_meV": 26}, "ground_state": {"method": "r²SCAN+rVV10", "program": "dft", "energy_above_hull_meV_per_atom": 7, "magnetic_order": "none"}, "notes_on_the_results": {"notes": ["ε∞ is 6.97 and ε₀ is 10.3, and 1/ε∞ − 1/ε₀, as a mean over directions, is 0.0456. The longitudinal polar modes that screen most lie between 7 and 37 meV. One mean stands for them only roughly.", "Electrons, at Γ: the conductivity mass is 0.16, and α uses ⟨√m⟩² = 0.16. Summed over the polar modes, α is 0.43, and with a mean phonon of 27 meV the length √(ħ/2mω) is 29.7 Å. The polaron is bound by 11.4 meV, and its mass is 0.17.", "Holes, at the zone-boundary point k = (0, 1, 0): the conductivity mass is 0.82, and α uses ⟨√m⟩² = 1.1. Summed over the polar modes, α is 1.05, and with a mean phonon of 28 meV the length √(ħ/2mω) is 11.2 Å. The polaron is bound by 29.2 meV, and its mass is 1.1. With the band's anisotropy, the coupling is taken to add to the polaron's mass as α = 1.57 would in a round band. By direction and band, the masses run from about 0.35 to 3.4 or more, so one mass stands for them only roughly.", "With so narrow a calculated gap, ε∞ and a light band's mass can be far off, and the polarons' values with them.", "The remaining notes are on the crystal's structure and ground state.", "The crystal lies 7 meV per atom above another structure of this formula, a measured one (COD 2020137) in space group Cc.", "At its size, the gap in r²SCAN+rVV10 is typically 20 to 40% too narrow, by our tests, and can be under half the real one."]}, "run_times": {"this_property": ["r²SCAN+rVV10 finite-difference Γ-point phonons with their ground state (5 atoms, 200 k-points): 37 s on 16 vCPUs (AMD EPYC).", "r²SCAN DFPT permittivity and Born charges with their ground state (5 atoms, 200 k-points, 1,372-point k-mesh for the density and further k-points of its own for the field's response): 61 s on 16 vCPUs (AMD EPYC).", "r²SCAN+rVV10 single point with band energies, 3 runs (5 atoms, 64 k-points): from 7 s (bands at 8 k-points) to 12 s (bands at 56 k-points) on 4 vCPUs (AMD EPYC), summing to 30 s.", "Together these used 28 vCPU-minutes."]}}